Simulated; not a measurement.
{"formula": "PuRh2", "space_group": "Fd-3m", "property": "plasma frequency and Fermi velocity", "method": {"name": "r²SCAN", "program": "The DFT code and BoltzTraP2 26.3.1", "known_error": "In our tests on 28 metals, its plasma frequencies missed the measured ones by 13% in the median and were mostly too high, most of all in the magnets Fe and FeSn, at 1.7 and 2.6 times the measured."}, "notes": ["BoltzTraP2 interpolated the bands from 1305 irreducible k-points. The sums over the Fermi surface are at 300 K, without spin–orbit coupling, averaged over magnetic domains. The plasma frequency is Drude's, unscreened. All electrons are taken to have one mean free path λ, which isn't calculated. Correlations that make electrons heavier are left out.", "In reality an actinide's 5f bands are much changed by spin–orbit coupling and by correlation, which are left out, so these figures are only a rough guide wherever those bands reach the Fermi level.", "These are the figures of the magnetic order that is given, and can change much with that order.", "The remaining notes are on the crystal's structure and ground state.", "A partly filled 5f shell has several states in r²SCAN, and a calculation can end in one that is up to 0.1 eV per atom above the lowest, with another gap and another ranking of the magnetic orders. In our tests, r²SCAN's volumes for metals with moments on plutonium ran from 6% too small to 10% too large.", "The ground state's moments on plutonium are the spins alone, without the orbital moments that spin–orbit coupling brings. The real moments on plutonium, and their order, may be quite different, and in many such metals they vanish.", "DFT can miss strong correlation in the 5f bands of plutonium, so the real states at the Fermi level may be quite different.", "r²SCAN can give a metal moments that are too large, or that the real one lacks, and can choose the wrong order."], "caution": "The crystal's structure or ground state is in some doubt; see the notes after the results.", "values": {"plasma_frequency_eV": 3.72, "rms_fermi_velocity_1e5_m_per_s": 2.93, "resistivity_times_mean_free_path_1e-16_ohm_m2": 13.2, "spin_polarisation_of_current_percent": -30}, "structure": {"origin_choice": 2, "cell": {"a": 7.519}, "sites": [["Pu", "8a", 0.125, 0.125, 0.125], ["Rh", "16d", 0.5, 0.5, 0.5]], "relaxed_in": "r²SCAN", "starting_structure": "a measured one from the Crystallography Open Database"}, "ground_state": {"method": "r²SCAN", "program": "dft", "energy_above_hull_meV_per_atom": 0, "magnetic_order": "ferromagnetic", "kind_of_order_is_decided_in_this_method": false}, "notes_on_the_results": {"notes": ["The mean plasma frequency is 2.21 eV for the majority spin and 3.00 eV for the minority spin, which add in squares. In these sums the two spins have 0.89 and 0.20 states per eV and atom, with root-mean-square velocities of 1.93 and 5.52 × 10⁵ m/s. With one relaxation time, the current's spin polarisation is 30%, in favour of the minority spin.", "The remaining notes are on the crystal's structure and ground state.", "The magnetic order is undecided, since an order that lay near or below parallel spins in rougher runs has no final run on this structure.", "A distortion to a lower symmetry shifts atoms by up to 0.03 Å, which is averaged out in the structure that is given.", "Spin–orbit coupling takes the ground state's density of states at the Fermi level from 1.13 to 1.44 per eV per atom. So large a change may come from a sharp peak, and is then unreliable."]}, "run_times": {"this_property": ["r²SCAN single point with band energies, 7 runs (6 atoms, 800 k-points, spin-polarised): from 76 s (bands at 320 k-points) to 2.1 min (bands at 205 k-points) on 16 vCPUs, summing to 10 min.", "BoltzTraP2, band interpolation and Boltzmann transport, 3 runs (6 atoms, 16 bands): from 13 s (205 irreducible k-points) to 22 s (1,305 irreducible k-points) on 4 vCPUs (AMD EPYC), summing to 50 s.", "Together these used 2.8 vCPU-hours."]}}